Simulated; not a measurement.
{"formula": "Ba2MnNbO6", "space_group": "C2/c", "property": "altermagnetism and spin splitting", "method": {"name": "r²SCAN+U (U = 1.7 eV on Mn)", "program": "dft", "known_error": "Its classing of a given order agreed with a second analysis for all 137 antiferromagnets in our tests, so it is as sure as the calculated order and structure."}, "notes": ["In the calculated order, spins are opposed in all of the Mn–Mn pairs at 5.72 Å and in none at 5.80 Å. The real crystal's pattern can be another.", "The remaining notes are on the crystal's structure and ground state.", "In our tests on oxides, the gap in r²SCAN with a U missed measured ones by 0.5 eV on average, and was about as often too wide as too narrow.", "r²SCAN+U can choose the wrong magnetic order, or give one to a crystal that really has none."], "structure": {"cell": {"a": 9.834, "b": 5.824, "c": 9.861, "beta": 107.78}, "sites": [["Ba", "8f", 0.1249, 0.2418, 0.6254], ["Mn", "4c", 0.25, 0.25, 0], ["Nb", "4e", 0, 0.2624, 0.25], ["O", "8f", 0.1185, 0.0354, 0.3701], ["O", "8f", 0.1264, 0.2673, 0.1236], ["O", "8f", 0.1266, 0.4787, 0.873]], "relaxed_in": "r²SCAN+U (U = 1.7 eV on Mn)", "starting_structure": "a calculated one from the Materials Project"}, "values": {"is_altermagnet": false, "largest_spin_moment_within_a_sphere_μB": 3.39, "best_other_order_less_best_altermagnet_meV_per_magnetic_atom": -19}, "ground_state": {"method": "r²SCAN+U", "program": "dft", "energy_above_hull_meV_per_atom": 2, "magnetic_order": "antiferromagnetic"}, "notes_on_the_results": {"notes": ["It isn't an altermagnet, since a translation takes one spin's atoms to the other's, which makes the two spins' bands the same at every k-point. Of the orders that were searched, the best altermagnet lies 19 meV per Mn higher. That compares the best order of each sort on the structure and k-points of the search's rougher runs, and so leaves out what each gains by relaxing."]}}